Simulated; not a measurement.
{"material": "amorphous Hf₉₄Si₆ oxide", "family": "amorphous high-κ oxides", "design": {"base": "Hf", "second": "Si", "second_percent": 6, "third": null, "third_percent": 0, "fourth": null, "fourth_percent": 0, "nitrogen": 0}, "nominal_atomic_percent": {"Hf": 31.33, "O": 66.67, "Si": 2.0}, "method": "The learned potential PET-MAD-S 1.6 cooled 6 melts of about 99 atoms (starting temperature 4100 to 4500 K) at 90 to 98 K/ps, with its pressure corrected to DFT's, to 45% of their starting temperature, and then to 300 K in a few ps. r²SCAN+rVV10 then relaxed each glass's atoms and volume at 0 K. Springs kept the hot anions from pairing. So fast a quench leaves more disorder than a real glass has, and the composition may really crystallise or unmix. VASP then calculated the cells in r²SCAN+rVV10 at one k-point, without spin. A cell counts as relaxed if no force is over 0.15 eV/Å. A learned potential proposes how the ions follow a strain or a field, and directions in which it slides are pinned. That can leave one cell's modulus a fifth too high. The moduli are Voigt's averages, an upper bound. Neighbours are counted within 1.32 times the cation's usual distance to its three nearest anions, and their means are over the cations. The mean bond length averages each kind of bond's median. The formation energy is from the elements' crystals and molecules, whose runs had their own cutoff and k-meshes, with no correction. The electrons' responses are plain r²SCAN's. The spectrum is of independent electrons on a finer mesh, with the empty bands raised by HSE06's shift. Tauc's line is fitted where α is 30,000 to 200,000 per cm, and no gap is given where it ends well below the cells' lowest transitions. The index is at 633 nm, from ε∞ in a finite field, with that spectrum's dispersion.", "check_against_measurements": {"summary": "Against measurements on dense films and bulk glasses of oxides and oxynitrides, this method's mean error, and its root-mean-square error in a change, were: density 1% low and 5% (45 cases); Young's modulus 18% low and 21% (29 cases); index 1% high and 3% (34 cases); dielectric constant κ 3% low and 37% (76 cases); Tauc gap 13% low and 23% (31 cases, and 1 with no value). Over amorphous materials of all sorts, they were 1% high and 2% for 50 bond lengths, and 1% high and 13% for 53 coordination numbers. No formation energy or thermal conductivity was compared.", "properties": {"density": {"bar": "met", "least_change_taken_as_resolved": "12%"}, "Young's modulus": {"bar": "missed, with an error in a change of 21% (23% among films), against a bar of 11% and 64% for predicting no change", "least_change_taken_as_resolved": "26%"}, "refractive index": {"bar": "missed, with an error in a change of 4.1% among films, against a bar of 3.5% and 19% for predicting no change", "least_change_taken_as_resolved": "7%"}, "dielectric constant κ": {"bar": "missed, with an error in a change of 37% (45% among films), against a bar of 15% and 90% for predicting no change", "least_change_taken_as_resolved": "57%"}, "Tauc gap": {"bar": "missed, with an error in a change of 23%, against a bar of 9% and 39% for predicting no change", "least_change_taken_as_resolved": "26%"}, "mean bond length": {"bar": "missed, with an error in a change of 2.7% among films, against a bar of 2% and 22% for predicting no change", "least_change_taken_as_resolved": "4%"}, "mean coordination number": {"bar": "missed, with an error in a change of 13% (15% among films), against a bar of 10% and 69% for predicting no change", "least_change_taken_as_resolved": "17%"}}}, "density_g_per_cm3": {"mean": 8.939, "standard_error": 0.094, "cells": 6}, "youngs_modulus_gpa": {"mean": 131.929, "standard_error": 6.755, "cells": 6}, "refractive_index": {"mean": 2.052, "standard_error": 0.01, "cells": 4}, "static_dielectric_constant": {"mean": 16.919, "standard_error": 0.581, "cells": 4}, "tauc_gap_ev": {"mean": 5.538, "standard_error": 0.018, "cells": 4}, "mean_coordination": {"mean": 6.172, "standard_error": 0.059, "cells": 6}, "mean_bond_length_angstrom": {"mean": 2.082, "standard_error": 0.004, "cells": 6}, "formation_energy_ev_per_atom": {"mean": -3.665, "standard_error": 0.009, "cells": 6}, "reuss_lower_bound_on_youngs_modulus_gpa": 110.444, "neighbours": {"Hf": {"O": {"number": 6.312, "median_distance_angstrom": 2.1}}, "O": {"Hf": {"number": 2.965, "median_distance_angstrom": 2.1}, "Si": {"number": 0.121, "median_distance_angstrom": 1.637}}, "Si": {"O": {"number": 4.0, "median_distance_angstrom": 1.637}}}, "spectrum": {"note": "Near and below the gap it includes the defect states that so fast a quench leaves.", "photon_energy_ev": [4.5, 5.0, 5.5, 6.0, 6.5, 7.0, 7.5, 8.0, 8.5], "epsilon_2": [0.0, 0.0, 0.028, 0.336, 1.257, 2.668, 4.06, 4.882, 5.151]}, "notes_on_the_results": {"remarks": ["HSE06's highest filled and lowest empty levels at Γ, which may be a defect's, lie 5.24, 5.30, 5.45, 5.31 eV apart in the cells. It puts the six levels on each side of the gap 1.11 eV further apart, on average, than r²SCAN does.", "Tauc's line is fitted to the cells' mean r²SCAN spectrum of independent electrons, raised by that much, where α is 30,000 to 200,000 cm⁻¹. α first reaches 10,000 cm⁻¹ at 5.70 eV and 100,000 cm⁻¹ at 6.35 eV.", "The cells' own indices are 2.025, 2.076, 2.056, 2.051, and those cells' mean density is 8.947 g/cm³."]}, "run_times": ["melt and quench on the learned potential PET-MAD-S 1.6 (with VASP's single points, to correct its pressure), 6 runs (99 atoms): 3,833 to 8,367 s each on 4 vCPUs (AMD EPYC, Intel Xeon).", "r²SCAN+rVV10 relaxation in VASP, 6 runs (99 atoms): 247 to 392 s each on 16 vCPUs (AMD EPYC, Intel Xeon).", "r²SCAN response to a field in VASP, 4 runs (99 atoms): 1,211 to 1,835 s each on 16 vCPUs (AMD EPYC).", "r²SCAN+rVV10 force constants in VASP, 4 runs (99 atoms): 542 to 768 s each on 16 vCPUs (AMD EPYC).", "r²SCAN+rVV10 elastic constants in VASP, 6 runs (99 atoms): 840 to 1,794 s each on 16 vCPUs (AMD EPYC, Intel Xeon).", "HSE06 levels in VASP, 4 runs (99 atoms): 193 to 329 s each on 16 vCPUs (AMD EPYC).", "r²SCAN optical spectrum in VASP, 4 runs (99 atoms): 517 to 1,140 s each on 16 vCPUs (AMD EPYC)."]}